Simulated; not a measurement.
{"series": "Loss of F from TiF3Z as a radical, in the gas", "what_changes": "the ligand Z, which stays", "about": "These values are gathered from the members' own records, and the series may have further members that aren't given here. A pair of members is compared in the methods that have both. The methods disagree on it if two put it in opposite orders, each by more than any stated margin, and it's otherwise too close to tell if one is within that margin. Signs are counted likewise. A percentage is null where the mean size is within the margin. Agreement between methods doesn't show that they're right.", "quantities": [{"quantity": "the reaction's enthalpy at 298 K, in kJ/mol", "methods_and_checks": ["Single points, in Gaussian bases, on PBE0-D3(BJ) structures, with shared vibrational and spin–orbit terms. CCSD(T) is in a triple-zeta basis, with MP2's correction to quadruple zeta. A member may never have been made. The check that follows covers only the members that are marked as within it. On 30 measured transition metals' bond enthalpies (nearly all to F, Cl or methyl, and none of them to Zr or Hf), ωB97M-V is off by a mean of 18 kJ/mol (4.8%), and passes the marks that were set beforehand."], "members": [{"member": "TiCpF3 (Z = Cp)", "note": "It's within the check.", "ωB97M-V": 501.3, "PBE0-D3(BJ)": 502.6, "r²SCAN-D4": 545.3, "ωB97M(2)": 517.2, "CCSD(T)": 517.1}, {"member": "Ti(MeCp)F3 (Z = MeCp, methylcyclopentadienyl)", "note": "It's within the check.", "ωB97M-V": 506.4, "PBE0-D3(BJ)": 506.8, "r²SCAN-D4": 549.6, "ωB97M(2)": 522.4, "CCSD(T)": 521.9}, {"member": "Ti(C5Me5)F3 (Z = C5Me5, pentamethylcyclopentadienyl)", "note": "It's within the check.", "ωB97M-V": 524.6, "PBE0-D3(BJ)": 522.5, "r²SCAN-D4": 564.9, "ωB97M(2)": 540.9, "CCSD(T)": 539.8}, {"member": "TiF4 (Z = F)", "note": "It's within the check.", "ωB97M-V": 541.7, "PBE0-D3(BJ)": 543.2, "r²SCAN-D4": 584.0, "ωB97M(2)": 553.0, "CCSD(T)": 552.2}, {"member": "TiF3Cl (Z = Cl)", "note": "It's within the check.", "ωB97M-V": 528.0, "PBE0-D3(BJ)": 531.2, "r²SCAN-D4": 573.8, "ωB97M(2)": 541.7, "CCSD(T)": 541.1}, {"member": "TiF3(OH) (Z = OH, hydroxo)", "note": "It's within the check.", "ωB97M-V": 543.2, "PBE0-D3(BJ)": 545.0, "r²SCAN-D4": 584.5, "ωB97M(2)": 553.4, "CCSD(T)": 553.3}], "agreement": {"margin": 4.0, "all methods": {"on_each_member's_sign": {"agree": 6, "disagree": 0}, "on_each_pair's_order": {"agree": 13, "disagree": 0, "too_close_to_tell": 2}}, "PBE0-D3(BJ) against ωB97M-V": {"on_each_member's_sign": {"agree": 6, "disagree": 0}, "on_each_pair's_order": {"agree": 13, "disagree": 0, "too_close_to_tell": 2}, "mean_difference": 1.02, "mean_absolute_difference_as_percent_of_the_mean_size": 0.3, "mean_absolute_difference_in_changes_between_members_as_percent_of_their_mean_size": 9.7}, "r²SCAN-D4 against ωB97M-V": {"on_each_member's_sign": {"agree": 6, "disagree": 0}, "on_each_pair's_order": {"agree": 13, "disagree": 0, "too_close_to_tell": 2}, "mean_difference": 42.8, "mean_absolute_difference_as_percent_of_the_mean_size": 8.2, "mean_absolute_difference_in_changes_between_members_as_percent_of_their_mean_size": 11.4}, "ωB97M(2) against ωB97M-V": {"on_each_member's_sign": {"agree": 6, "disagree": 0}, "on_each_pair's_order": {"agree": 13, "disagree": 0, "too_close_to_tell": 2}, "mean_difference": 13.9, "mean_absolute_difference_as_percent_of_the_mean_size": 2.7, "mean_absolute_difference_in_changes_between_members_as_percent_of_their_mean_size": 14.7}, "CCSD(T) against ωB97M-V": {"on_each_member's_sign": {"agree": 6, "disagree": 0}, "on_each_pair's_order": {"agree": 13, "disagree": 0, "too_close_to_tell": 2}, "mean_difference": 13.4, "mean_absolute_difference_as_percent_of_the_mean_size": 2.5, "mean_absolute_difference_in_changes_between_members_as_percent_of_their_mean_size": 14.3}}}, {"quantity": "the length of the bond that breaks, in Å", "methods_and_checks": ["Relaxed in PBE0-D3(BJ), in the DFT code. On 33 measured gas-phase bond lengths, PBE0-D3(BJ) is off by a mean of 0.009 Å (0.5%), and passes the marks that were set beforehand."], "members": [{"member": "TiCpF3 (Z = Cp)", "PBE0-D3(BJ)": 1.769}, {"member": "Ti(MeCp)F3 (Z = MeCp, methylcyclopentadienyl)", "PBE0-D3(BJ)": 1.774}, {"member": "Ti(C5Me5)F3 (Z = C5Me5, pentamethylcyclopentadienyl)", "PBE0-D3(BJ)": 1.784}, {"member": "TiF4 (Z = F)", "PBE0-D3(BJ)": 1.741}, {"member": "TiF3Cl (Z = Cl)", "PBE0-D3(BJ)": 1.737}, {"member": "TiF3(OH) (Z = OH, hydroxo)", "PBE0-D3(BJ)": 1.751}]}]}